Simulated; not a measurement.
{"formula": "LaNiRuP2", "space_group": "I-4m2", "property": "magnetocrystalline anisotropy and orbital moments", "method": {"name": "r²SCAN with spin–orbit coupling, in the projected form, by second variation, summed by tetrahedra", "program": "dft", "known_error": "On 20 ferromagnetic metals in our tests, given their measured structures and orders, it had the measured easy direction for 16 and the anisotropy constant within a factor of two for 10, but another order can reverse its sign. r²SCAN has no unique form for spins that can tilt. On 60 random magnets with small cells, in the DFT code but with smearing, older PAW data and coarser k-meshes, the spin–orbit part in its multicollinear form, which we trust less, differed from the projected form's by a median of 21%, and had the other sign for 6. In the projected form, second variation came within 10% of self-consistent runs for 56 of the 58 of those that had both."}, "notes": ["The anisotropy is for 0 K, and includes the dipolar energy. We haven't tested the orbital moments against measurements."], "caution": "The crystal's structure or ground state is in some doubt; see the notes after the results.", "values": {"anisotropy_constant_MJ_per_m3": -0.23, "anisotropy_energy_meV_per_magnetic_atom": -0.06, "easy_plane_at_right_angles_to": "c", "direction_is_clear_of_the_k_point_error": true, "spin_magnetisation_T": 0.08, "orbital_moments_μB": {"spins along c": {"La": -0.009, "Ni": 0.007, "Ru": -0.016, "P": 0.002}, "spins along a": {"La": 0.0, "Ni": 0.006, "Ru": -0.004, "P": 0.0}}}, "structure": {"cell": {"a": 3.821, "c": 11.726}, "sites": [["La", "2a", 0, 0, 0], ["Ni", "2c", 0, 0.5, 0.25], ["Ru", "2d", 0, 0.5, 0.75], ["P", "4e", 0, 0, 0.3576]], "relaxed_in": "r²SCAN", "starting_structure": "a calculated one from the Alexandria database"}, "ground_state": {"method": "r²SCAN", "program": "dft", "energy_above_hull_meV_per_atom": 67, "magnetic_order": "ferromagnetic", "kind_of_order_is_decided_in_this_method": false}, "notes_on_the_results": {"notes": ["Spin–orbit coupling is added to the collinear state by second variation. In r²SCAN the spin moments within atomic spheres are La 0.03, Ni 0.28, Ru 0.18 μB. The magnetic atoms are taken to be those of Ni and Ru.", "The spins lie in the plane at right angles to c. Along c they cost 0.060 meV per magnetic atom more, so K = −0.225 MJ/m³, to within about 0.027 from the k-points and how they are summed.", "In meV per magnetic atom, the energy along a less that along c is made of −0.069 from spin–orbit coupling in second variation with smearing, +0.010 from removing the smearing and +0.000 from the dipolar fields between the atoms (without a sample's shape). Half the change in each element's spin–orbit energy is La −0.016, Ni −0.006, Ru −0.048, P +0.002. That splits what two elements cause together equally between them, and would add up to the first part if second order were exact.", "Orbital moments are means over a site's atoms, projected on orthogonalised (Löwdin) atomic orbitals, in second variation, and positive where parallel to the atom's spin.", "The anisotropy field 2|K|/M would be 7.1 T, but no field, magnetic hardness or energy product is given as a value where μ₀M is under 0.2 T.", "The dipolar part is summed over the spin density of the run without spin–orbit coupling. It leaves out each atom's field on itself, taking an atom to be all the points that lie nearest to it.", "In its projected form, r²SCAN sees the spin density only along the direction that is being tested, so a tilt of the spins away from that direction has no exchange field.", "The finest k-mesh has 4,096 points. The directions' energies are summed on it by tetrahedra, which have no smearing but converge more slowly with the k-mesh. The density, the spin and orbital moments and the elements' shares have a Gaussian smearing of 0.1 eV. The PAW data and the cutoff, of 528 eV, are the defaults of the DFT code.", "The remaining notes are on the crystal's structure and ground state.", "The magnetic order is undecided, since the lowest states are too close to rank with confidence. DFT often gives a metal weak moments that the real one lacks, so this one's may not be real."]}, "run_times": {"this_property": ["r²SCAN single point (5 atoms, 512 k-points, spin-polarised): 22 s on 4 vCPUs (Intel Xeon).", "NumPy and SciPy, dipolar sum over the spin density: 3 s on 4 vCPUs (Intel Xeon).", "r²SCAN single point with force-theorem magnetic anisotropy, continued from the converged state, 2 runs (5 atoms, 512 k-points, spin-polarised): 46 s and 2.2 min (4,096-point k-mesh for the non-self-consistent bands) on 4 vCPUs (Intel Xeon).", "Together these used 14 vCPU-minutes."]}}